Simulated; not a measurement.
{"formula": "Sc2NiGa8", "space_group": "P4/mmm", "property": "electric field gradients and quadrupole couplings", "method": {"name": "r²SCAN", "program": "dft", "known_error": "In our tests on 74 crystals, 83 quadrupole couplings of various elements lay typically 10% from the measured ones, and within 25% four times in five, though small ones can be far off."}, "notes": ["The gradients are for atoms at rest. Vzz is the tensor's principal value of largest size. A coupling is the size of eQVzz/h, for the isotope's tabulated quadrupole moment Q (Stone, IAEA, INDC(NDS)-0833, 2021). A site's number counts its element's sites in the structure's order."], "caution": "Some of these results are doubtful; see the notes after them.", "structure": {"cell": {"a": 4.108, "c": 10.596}, "sites": [["Sc", "2g", 0, 0, 0.3109], ["Ni", "1a", 0, 0, 0], ["Ga", "2e", 0, 0.5, 0.5], ["Ga", "2h", 0.5, 0.5, 0.3048], ["Ga", "4i", 0, 0.5, 0.1237]], "relaxed_in": "r²SCAN", "starting_structure": "a calculated one from the Materials Project"}, "values": {"sites": {"Sc": {"Vzz_1e21_V_per_m2": -0.28, "asymmetry": 0.0, "isotope": "45Sc", "quadrupole_coupling_size_MHz": 1.49, "highest_NQR_line_MHz": 0.32}, "Ni": {"Vzz_1e21_V_per_m2": null}, "Ga1": {"Vzz_1e21_V_per_m2": 7.54, "asymmetry": 0.2, "Vzz_axis": "at right angles to c", "isotope": "69Ga", "quadrupole_coupling_size_MHz": 31.2, "highest_NQR_line_MHz": 15.7}, "Ga2": {"Vzz_1e21_V_per_m2": 5.37, "asymmetry": 0.0, "Vzz_axis": "along c", "isotope": "69Ga", "quadrupole_coupling_size_MHz": 22.2, "highest_NQR_line_MHz": 11.1}, "Ga3": {"Vzz_1e21_V_per_m2": 10.0, "asymmetry": 0.39, "Vzz_axis": "at right angles to c", "isotope": "69Ga", "quadrupole_coupling_size_MHz": 41.5, "highest_NQR_line_MHz": 21.3}}}, "ground_state": {"method": "r²SCAN", "program": "dft", "energy_above_hull_meV_per_atom": 0, "magnetic_order": "none"}, "notes_on_the_results": {"notes": ["In 10²¹ V/m², Vzz comes out as −0.66 (asymmetry 0.00) at Ni. That isn't given as a value, since it changes much with the k-points.", "By Löwdin's projections, Ga1's p orbital along the axis of Vzz holds 0.58 electrons, and the two across it 0.77 each on average; Ga2's p orbital along the axis of Vzz holds 0.64 electrons, and the two across it 0.77 each on average; Ga3's p orbital along the axis of Vzz holds 0.58 electrons, and the two across it 0.80 each on average. These counts move charge from anions to cations, so they compare only between sites with like neighbours, and to about 0.03 electron. In our tests such counts followed large changes of a gradient, but not always those of about 10%.", "At Sc, a coarser mesh of k-points may change the gradient by up to a quarter, or by 0.04 × 10²¹ V/m² where it is small."]}, "run_times": {"this_property": ["r²SCAN single point with electric field gradients (11 atoms, 1,014 k-points): 14 s on 16 vCPUs (AMD EPYC).", "r²SCAN single point with electric field gradients (11 atoms, 486 k-points): 22 s on 4 vCPUs (AMD EPYC).", "r²SCAN single point (11 atoms, 486 k-points): 34 s on 4 vCPUs (AMD EPYC).", "Together these used 7.5 vCPU-minutes."]}}